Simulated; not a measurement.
{"property": "core-level binding energies and their shifts (XPS)", "surface": "bare CoSi₂(111), ending in a Si–Co–Si trilayer", "species": "acetone (acetone), adsorbed whole. Its O is bonded to 1 Si of the surface; 1 of its C is bonded to 1 Si of the surface. Within the slab 1 Co–Si bond opened.", "structure_from": "r²SCAN+rVV10 in our DFT code relaxed it, after a search with a learned potential. It's the lowest structure found in which the adsorbate stays whole, and its reactions, which may lead lower, weren't searched for. In that functional it lies at -1.25 eV from the clean slab and the free adsorbate.", "series": ["Core levels after adsorption of acetone on bare silicides and aluminides, changing the compound"], "slab": "The slab was cut from the bulk crystal, with 3 Si–Co–Si trilayers. The lowest is held at the bulk's places. Here its cell has 54 Si, 27 Co, 3 C, O and 6 H in all, on 1.10 nm², which makes 0.91 of the added species per nm².", "definition": "A binding energy is the energy that takes one electron out of that atom's core shell, with the other electrons relaxed and the nuclei held, as in the main line of an X-ray photoelectron spectrum (XPS). It counts from the Fermi level. For a shift from a gas, the clean face's work function is added. A shift is this line less the other, so that a positive one is a higher binding energy. Its initial-state part is the change in the depth of the shell's Kohn–Sham level without a hole, and its final-state part is the rest, which is negative where the hole is better screened. Satellites, multiplets and vibrations are left out.", "method": "Plane-wave PAW DFT in VASP 6.6.1, in r²SCAN, RPBE and PBEsol, all on that one structure, with a cutoff of 450 eV, real-space projectors, Gaussian smearing of 0.15 eV, a shifted 3×3 mesh, and the Coulomb kernel cut off across the vacuum. The PAW files are Si_GW, Co, C, O and H. Each energy is the difference of two self-consistent total energies, with and without the hole (ΔSCF). The hole is spherical and has no spin, and the rest of the core is frozen. The runs have no spin. The electron goes to the Fermi level. Our own classical correction, for a charge and its mirror image with the calculated dipole, takes out the repulsion of the hole's periodic images. Charges are Bader's, from critic2, and count the hole's own. They're only a rough guide to a shift, since a hole makes its atom's basin swell, and the border between two atoms of one element moves easily. So a species' gain of Bader electrons overstates what the hole draws from the slab, most of all where its atom is bonded to the surface. A bond here is a distance within about 0.4 Å of the sum of two covalent radii.", "scale": "The calculation gives only differences, so each functional is made to match one measured line of each element, which no shift depends on: O 1s at 539.9 eV in H2O gas (as given by Ozaki et al., 2016); C 1s at 290.84 eV in CH4 gas (as given by Wang and Chong, 2025); Si 2p3/2 at 107.1 eV in SiH4 gas (our estimate from the 107.3 eV that Ozaki et al., 2016 give for Si 2p, which we take for the doublet's centre); Co 2p3/2 at 778.06 eV from the Fermi level in CoTe₂ (as given by Shelke et al., 2025).", "known_errors": "Our lab check was on faces of metals, clean and with atoms or small molecules. r²SCAN missed 19 measured shifts of the substrate's own top atoms by 0.07 eV on average, or 20% of their mean size (RPBE by 0.06 eV and PBEsol by 0.06 eV), and by 0.1 at most, and had the right sign in 15 of the 15 of 0.2 eV or more. It missed 34 binding energies by 0.20 eV on average, or 0.05% (RPBE by 0.26 eV and PBEsol by 0.27 eV), and by 0.7 at most. In a change of those from one species or surface to another it missed by 0.29 eV, or 23% of the changes' mean size. That met our own marks. It had no case like this one, with such a species on this sort of substrate, so these values' errors may be larger. The scale of Co is set in a metallic crystal, and carries over to other materials less well. On such scales r²SCAN's binding energies of gases were off from measurements by -0.1 to +0.1 eV for Sn, -1.2 to -0.3 eV for Ti, -1.1 to -0.3 eV for Cr, +0.3 to +0.4 eV for Fe and +0.2 to +0.9 eV for Co (at most 0.3%), and no other element was tested. A distance between such a line and another element's has that error too, and shifts between like compounds should be surer. On the molecules by which we chose the PAW files, r²SCAN's shifts differed on average from those of all-electron PySCF, whose whole core relaxes, by 0.03 eV for O (2%; 8 molecules; 0.05 eV in the final-state part alone), 0.05 eV for C (1%; 10 molecules; 0.03 eV in the final-state part alone), 0.18 eV for Si (7%; 6 molecules; 0.11 eV in the final-state part alone) and 0.04 eV for Co (5%; 2 molecules; 0.17 eV in the final-state part alone). In tests on Al, Cu or Ru, a line moved by 0.02 eV on average and 0.07 at most with the holes twice as far apart, at the same coverage (6 holes, in PBEsol); by 0.01 eV on average and 0.02 at most with a finer k-mesh (6 holes, in PBEsol); by 0.04 eV on average and 0.14 at most with a cutoff of 600 eV and exact projectors (6 holes, in r²SCAN). At the top of a tall species the holes' distance moved one by 0.11 eV. No thicker slab of a metal was tested. No shift of a surface species from a free molecule was checked against measurements, and such a one also has the error of the face's vacuum level. The lines are for this coverage, and include the field of the species in the other cells. In three PBEsol tests outside metals, a quarter of the coverage moved a line by 0.14 to 0.37 eV, or 14 to 27% of the species' change to the vacuum level. A line also depends on its structure: bonds 0.02 Å shorter moved one molecule's Hf 4f by 0.22 eV.", "substrate": {"about": "Its own lines are of a hole in a supercell of 81 atoms of the bulk crystal, at the slab's calculated lattice. The scales' crystals have lattices of their own, so even a pure metal's line can differ a little from the one that sets its scale.", "binding_energy_eV": {"Co 2p3/2": {"r²SCAN": 778.54, "RPBE": 778.61, "PBEsol": 778.59}, "Si 2p3/2": {"r²SCAN": 99.39, "RPBE": 99.5, "PBEsol": 99.58}}, "clean_face's_work_function_eV": {"r²SCAN": 5.29, "RPBE": 5.06, "PBEsol": 5.2}, "work_function_with_the_species_in_r²SCAN_eV": 4.82}, "lines": [{"line": "O 1s", "atom": "O1", "which_is": "O in acetone, bonded to C, and to Si of the surface", "atoms_like_it_with_itself": 1, "bond_lengths_ang": {"C": [1.46], "surface Si": [1.67]}, "height_over_the_clean_face's_outermost_heavy_atom_ang": 1.8, "binding_energy_eV": {"r²SCAN": 530.61, "RPBE": 530.67, "PBEsol": 530.82}, "shifts": [{"from": "free acetone's O bonded to C", "eV": {"r²SCAN": -1.88, "RPBE": -2.02, "PBEsol": -1.87}, "initial-state_part_in_r²SCAN_eV": 1.26, "final-state_part_in_r²SCAN_eV": -3.14}], "in_r²SCAN": {"bader_charge_without_and_with_the_hole_e": [-1.32, -0.81], "species'_gain_of_bader_electrons_with_the_hole": 0.43, "correction_for_the_hole's_images_already_included_eV": -0.03}}, {"line": "C 1s", "atom": "C2", "which_is": "C in acetone, bonded to O and 2 C, and to Si of the surface", "atoms_like_it_with_itself": 1, "bond_lengths_ang": {"O": [1.46], "C": [1.51, 1.52], "surface Si": [1.95]}, "height_over_the_clean_face's_outermost_heavy_atom_ang": 2.3, "binding_energy_eV": {"r²SCAN": 285.06, "RPBE": 285.13, "PBEsol": 285.26}, "shifts": [{"from": "free acetone's C bonded to O and 2 C", "eV": {"r²SCAN": -3.35, "RPBE": -3.32, "PBEsol": -3.24}, "initial-state_part_in_r²SCAN_eV": 0.01, "final-state_part_in_r²SCAN_eV": -3.36}], "in_r²SCAN": {"bader_charge_without_and_with_the_hole_e": [-0.14, -0.83], "species'_gain_of_bader_electrons_with_the_hole": 0.49, "correction_for_the_hole's_images_already_included_eV": -0.06}}, {"line": "C 1s", "atom": "C3", "which_is": "C in acetone, bonded to 3 H and C", "atoms_like_it_with_itself": 2, "bond_lengths_ang": {"H": [1.09, 1.09, 1.09], "C": [1.52]}, "height_over_the_clean_face's_outermost_heavy_atom_ang": 3.1, "binding_energy_eV": {"r²SCAN": 284.13, "RPBE": 284.24, "PBEsol": 284.21}, "shifts": [{"from": "free acetone's C bonded to 3 H and C", "eV": {"r²SCAN": -1.71, "RPBE": -1.77, "PBEsol": -1.73}, "initial-state_part_in_r²SCAN_eV": 0.34, "final-state_part_in_r²SCAN_eV": -2.05}], "in_r²SCAN": {"bader_charge_without_and_with_the_hole_e": [0.02, -1.1], "species'_gain_of_bader_electrons_with_the_hole": 0.35, "correction_for_the_hole's_images_already_included_eV": -0.16}}, {"line": "Si 2p3/2", "atom": "Si4", "which_is": "surface Si bonded to 3 Co and 3 Si, and to C of the species", "atoms_like_it_with_itself": 1, "bond_lengths_ang": {"Co": [2.36, 2.39, 2.39], "Si": [2.38, 2.38, 2.46], "species C": [1.95]}, "height_over_the_clean_face's_outermost_heavy_atom_ang": 0.6, "binding_energy_eV": {"r²SCAN": 99.32, "RPBE": 99.4, "PBEsol": 99.48}, "shifts": [{"from": "the substrate's own line", "eV": {"r²SCAN": -0.07, "RPBE": -0.09, "PBEsol": -0.1}, "initial-state_part_in_r²SCAN_eV": -0.21, "final-state_part_in_r²SCAN_eV": 0.14}], "in_r²SCAN": {"bader_charge_without_and_with_the_hole_e": [0.83, -0.41], "correction_for_the_hole's_images_already_included_eV": 0.0}}, {"line": "Si 2p3/2", "atom": "Si5", "which_is": "surface Si bonded to 3 Co and 3 Si, and to O of the species", "atoms_like_it_with_itself": 1, "bond_lengths_ang": {"Co": [2.21, 2.37, 2.37], "Si": [2.46, 2.58, 2.58], "species O": [1.67]}, "height_over_the_clean_face's_outermost_heavy_atom_ang": 0.1, "binding_energy_eV": {"r²SCAN": 99.46, "RPBE": 99.54, "PBEsol": 99.61}, "shifts": [{"from": "the substrate's own line", "eV": {"r²SCAN": 0.07, "RPBE": 0.04, "PBEsol": 0.04}, "initial-state_part_in_r²SCAN_eV": -0.08, "final-state_part_in_r²SCAN_eV": 0.15}], "in_r²SCAN": {"bader_charge_without_and_with_the_hole_e": [1.17, 0.34], "correction_for_the_hole's_images_already_included_eV": 0.0}}], "agreement_of_the_functionals": {"shifts_whose_sign_they_agree_on": 3, "shifts_whose_sign_they_disagree_on": 0, "other_shifts_within_0.1_eV_of_zero_in_one_or_more": 2, "their_mean_span": "0.08 eV, or 5% of the shifts' mean size"}, "clean_face's_top_atoms'_binding_energies_in_r²SCAN_eV": ["Si bonded to 3 Co and 3 Si, 0.0 Å deep: 98.54", "Si bonded to 4 Co and 3 Si, 1.4 Å deep: 99.23", "Si bonded to 4 Co, 2.9 Å deep: 99.33"], "structure": {"about": "In Å, with z along the outward normal. The atoms with lines are numbered, and the rest of the species and the slab's nearest atoms follow.", "cell_ang": [[11.259, 0.0, 0.0], [-5.629, 9.75, 0.0], [0.0, 0.0, 22.0]], "atoms": ["O1 0.00 0.00 0.00", "C2 1.19 -0.69 0.49", "C3 0.75 -1.88 1.31", "Si4 2.01 -1.16 -1.21", "Si5 -0.08 0.05 -1.67", "C 2.00 0.30 1.31", "H 1.41 0.63 2.17", "H 2.92 -0.17 1.69", "H 2.28 1.17 0.72", "H 1.61 -2.43 1.69", "H 0.13 -2.56 0.72", "H 0.16 -1.54 2.16", "Co -1.81 1.05 -2.61", "Co 3.74 -2.16 -2.47", "Co 0.29 -2.11 -2.57", "Co 1.98 0.81 -2.57", "Si 1.98 -3.46 -1.84", "Si 3.98 0.02 -1.84", "Si 0.14 2.09 -3.23", "Si -1.74 -1.16 -3.24", "Si 2.00 3.02 -1.86", "Si -1.62 -3.24 -1.86", "Si -1.75 3.19 -1.85", "Si -3.63 -0.07 -1.85"]}, "run_times": ["the ground state of a slab in VASP, in PBEsol and then RPBE and then r²SCAN (91 atoms): 1,443 s on 16 vCPUs (AMD EPYC).", "a core hole of a slab in VASP, in PBEsol and then RPBE and then r²SCAN, 5 runs (91 atoms): 968 to 1,457 s each on 16 vCPUs (AMD EPYC, Intel Xeon)."]}